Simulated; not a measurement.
{"formula": "BaMoO3(SeO3)", "space_group": "P2_1/c", "property": "refractive index and optical absorption", "method": {"name": "r²SCAN by independent particles, moved to HSE06's gap, without excitons, local fields, phonons or spin–orbit coupling", "program": "dft", "known_error": "In our tests on 54 crystals with direct gaps over 1.2 eV, it missed the refractive index measured below the gap by 3% on average, while Abbe numbers were about a quarter too high, and absorption near the edge was often only half the measured."}, "notes": ["The onsets share the error of HSE06's gap. In our tests on 35 oxides of early transition metals to which it gave over 4 eV, HSE06's gap was always wider than the measured one, mostly an edge of absorption, by 1.0 eV on average.", "Coordinates of k are in the reciprocal axes of the conventional cell.", "The remaining notes are on the crystal's structure and ground state.", "In a wide-gap oxide of Ti, V, Nb, Ta, Mo or W, the gap in r²SCAN is typically 0 to 15% below the measured edge of absorption, by our tests."], "values": {"refractive_index_at_long_wavelengths": 2.02, "electronic_permittivity": 4.07, "refractive_index_at_589_nm": 2.07, "refractive_index_at_589_nm_by_polarisation": {"nearly perpendicular to the bc plane": 1.93, "along b": 2.14, "at 5° from c": 2.14}, "birefringence_at_long_wavelengths": 0.187, "birefringence_at_589_nm": 0.208, "abbe_number": 27, "onset_of_direct_absorption_at_1_per_μm_eV": 4.58, "onset_above_band_gap_eV": 0.15, "onset_of_direct_absorption_at_10_per_μm_eV": 4.76, "direct_absorption_at_589_nm_per_μm": 0, "efficiency_of_an_ideal_solar_cell_0.5_μm_thick_by_direct_absorption_percent": 0.0}, "structure": {"cell": {"a": 6.274, "b": 10.217, "c": 8.399, "beta": 95.21}, "sites": [["Ba", "4e", 0.2335, 0.1906, 0.0124], ["Mo", "4e", 0.2731, 0.5793, 0.2319], ["Se", "4e", 0.2084, 0.6025, 0.8243], ["O", "4e", 0.0611, 0.0173, 0.2254], ["O", "4e", 0.0834, 0.7388, 0.7409], ["O", "4e", 0.1058, 0.6137, 0.0043], ["O", "4e", 0.3114, 0.088, 0.6982], ["O", "4e", 0.3163, 0.5894, 0.4414], ["O", "4e", 0.4927, 0.153, 0.3258]], "relaxed_in": "r²SCAN", "starting_structure": "a calculated one from the Materials Project"}, "ground_state": {"method": "r²SCAN", "program": "dft", "energy_above_hull_meV_per_atom": 0, "magnetic_order": "none"}, "notes_on_the_results": {"notes": ["Every transition is moved up by 1.01 eV, which makes the least direct gap 4.55 eV, as in HSE06. The band gap in HSE06 is 4.42 eV, and without phonons nothing is absorbed between the two.", "The transition across r²SCAN's least direct gap, at the zone-boundary point k = (0.5, 0, 0), is weak: its Kane energy 2|p|²/m is 0.08 eV, as a mean over polarisations. Several states lie at each end, and the Kane energy is summed over those at one end. The first transition at that point whose mean Kane energy is 1 eV or more lies 1.06 eV higher.", "Some polarisation reaches 1 per μm at 4.56 eV, and at 4.68 eV all of them do, a spread of 0.13 eV. The first polarisation lies at 30° from c and the last at 26° from a, 88° apart.", "Up to 12 eV, the mean ε₂, smoothed, has peaks of 5.8 at 5.8 eV, 3.3 at 6.8 eV and 4.9 at 10.2 eV."]}, "run_times": {"this_property": ["HSE06 single point with band energies (36 atoms, 12 k-points, bands at 6 k-points): 44 s on 16 vCPUs (AMD EPYC).", "r²SCAN single point with independent-particle optics, 2 runs (36 atoms, 36 k-points): 24 s (1 k-point for the optics, 104 empty bands) and 7.2 min (152 empty bands) on 16 vCPUs (AMD EPYC).", "Together these used 2.2 vCPU-hours."]}}